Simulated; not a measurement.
{"material": "amorphous Si₉₄Zr₆ oxynitride with 93% N", "family": "silicate glasses and oxynitrides", "design": {"base": "Si", "second": "Zr", "second_percent": 6, "third": null, "third_percent": 0, "fourth": null, "fourth_percent": 0, "nitrogen": 93}, "nominal_atomic_percent": {"N": 53.68, "O": 4.04, "Si": 39.74, "Zr": 2.54}, "method": "One cell of this glass, which learned potentials quenched from the melt and DFT then relaxed. One cell's values scatter about the glass's. Springs kept the hot anions from pairing. So fast a quench leaves more disorder than a real glass has, and the composition may really crystallise or unmix. VASP then calculated the cells in r²SCAN+rVV10 at one k-point, without spin. A cell counts as relaxed if no force is over 0.15 eV/Å. A learned potential proposes how the ions follow a strain or a field, and directions in which it slides are pinned. That can leave one cell's modulus a fifth too high. The moduli are Voigt's averages, an upper bound. Neighbours are counted within 1.32 times the cation's usual distance to its three nearest anions, and their means are over the cations. The mean bond length averages each kind of bond's median. The formation energy is from the elements' crystals and molecules, whose runs had their own cutoff and k-meshes, with no correction. The electrons' responses are plain r²SCAN's. The spectrum is of independent electrons on a finer mesh, with the empty bands raised by HSE06's shift. Tauc's line is fitted where α is 30,000 to 200,000 per cm, and no gap is given where it ends well below the cells' lowest transitions. The index is at 633 nm, from ε∞ in a finite field, with that spectrum's dispersion.", "check_against_measurements": {"summary": "Against measurements on dense films and bulk glasses of oxides and oxynitrides, this method's mean error, and its root-mean-square error in a change, were: density 1% low and 5% (45 cases); Young's modulus 18% low and 21% (29 cases); index 1% high and 3% (34 cases); dielectric constant κ 3% low and 37% (76 cases); Tauc gap 13% low and 23% (31 cases, and 1 with no value). Over amorphous materials of all sorts, they were 1% high and 2% for 50 bond lengths, and 1% high and 13% for 53 coordination numbers. No formation energy or thermal conductivity was compared.", "properties": {"density": {"bar": "met", "least_change_taken_as_resolved": "12%"}, "Young's modulus": {"bar": "missed, with an error in a change of 21% (23% among films), against a bar of 11% and 64% for predicting no change", "least_change_taken_as_resolved": "26%"}, "refractive index": {"bar": "missed, with an error in a change of 4.1% among films, against a bar of 3.5% and 19% for predicting no change", "least_change_taken_as_resolved": "7%"}, "dielectric constant κ": {"bar": "missed, with an error in a change of 37% (45% among films), against a bar of 15% and 90% for predicting no change", "least_change_taken_as_resolved": "45%"}, "Tauc gap": {"bar": "missed, with an error in a change of 23%, against a bar of 9% and 39% for predicting no change", "least_change_taken_as_resolved": "26%"}, "mean bond length": {"bar": "missed, with an error in a change of 2.7% among films, against a bar of 2% and 22% for predicting no change", "least_change_taken_as_resolved": "4%"}, "mean coordination number": {"bar": "missed, with an error in a change of 13% (15% among films), against a bar of 10% and 69% for predicting no change", "least_change_taken_as_resolved": "17%"}}}, "atoms_in_the_cell": {"N": 52, "O": 4, "Si": 39, "Zr": 2}, "density_g_per_cm3": 3.196, "youngs_modulus_gpa": 265.498, "mean_coordination": 4.098, "mean_bond_length_angstrom": 1.763, "formation_energy_ev_per_atom": -1.254, "static_dielectric_constant": 8.946, "refractive_index": 2.051, "tauc_gap_ev": 3.499, "bulk_modulus_gpa": 177.127, "shear_modulus_gpa": 106.184, "electronic_dielectric_constant": 4.074, "hse06_gap_between_levels_at_gamma_ev": 3.822, "failures": [], "structure_from_the_learned_potential": {"cubic_cell_side_angstrom": 10.245, "positions_angstrom": {"N": [[5.339, 5.25, 7.398], [8.073, 9.819, 4.134], [4.175, 4.95, 9.932], [9.048, 7.879, 7.177], [7.846, 5.775, 7.414], [9.789, 3.953, 7.123], [5.252, 9.25, 3.962], [10.062, 9.339, 9.437], [9.451, 1.787, 8.893], [6.45, 8.358, 6.284], [3.072, 0.948, 4.944], [2.109, 5.693, 3.662], [6.64, 3.873, 3.478], [0.596, 8.672, 1.753], [0.377, 6.256, 5.807], [0.562, 6.344, 8.371], [9.316, 4.592, 9.792], [6.382, 1.031, 2.364], [7.026, 3.414, 6.101], [7.818, 9.032, 1.052], [3.166, 3.873, 1.596], [1.473, 3.343, 5.233], [3.99, 2.231, 9.578], [8.605, 2.665, 2.083], [7.146, 6.875, 4.133], [1.801, 0.708, 8.197], [6.688, 1.096, 9.972], [1.43, 3.832, 9.37], [6.21, 1.483, 4.892], [4.521, 6.61, 4.84], [3.071, 10.188, 2.285], [8.235, 5.441, 2.004], [0.098, 9.486, 5.261], [6.591, 6.308, 10.018], [3.294, 7.508, 2.158], [9.151, 7.158, 10.144], [0.834, 1.133, 0.72], [1.384, 6.008, 0.938], [2.695, 8.576, 4.6], [7.211, 0.736, 7.347], [6.838, 8.551, 8.678], [2.204, 8.215, 7.477], [5.894, 3.388, 1.043], [4.302, 3.762, 5.11], [2.739, 8.637, 10.238], [9.132, 1.774, 5.415], [5.412, 9.049, 0.772], [2.681, 5.505, 6.453], [0.531, 3.769, 2.193], [6.878, 3.204, 8.72], [0.345, 0.946, 3.118], [4.378, 9.993, 8.018]], "O": [[4.43, 7.352, 8.655], [5.401, 5.781, 2.219], [3.514, 2.376, 7.077], [9.377, 4.29, 4.382]], "Si": [[5.801, 7.757, 4.775], [9.549, 5.685, 7.101], [10.037, 3.379, 8.743], [5.893, 3.187, 4.832], [9.551, 0.447, 4.386], [4.305, 5.306, 5.987], [1.871, 4.807, 2.179], [6.613, 0.032, 1.037], [6.081, 9.645, 7.572], [0.0, 2.128, 1.89], [1.332, 0.033, 2.014], [3.842, 8.938, 1.328], [1.584, 5.082, 5.157], [3.021, 3.621, 10.044], [0.524, 0.654, 9.312], [9.195, 4.178, 2.728], [9.441, 8.667, 0.703], [6.66, 8.066, 0.045], [7.394, 7.472, 7.464], [6.902, 2.685, 2.225], [1.674, 6.71, 7.04], [5.702, 2.535, 9.84], [0.648, 5.337, 9.835], [3.059, 2.549, 5.515], [9.833, 7.858, 8.677], [3.15, 7.116, 3.833], [6.813, 4.355, 7.441], [6.502, 0.19, 3.84], [7.73, 1.636, 8.74], [3.577, 9.902, 3.949], [3.41, 1.259, 8.252], [10.004, 3.226, 5.537], [4.727, 4.615, 1.31], [8.215, 5.725, 0.273], [1.885, 7.61, 1.157], [7.486, 1.754, 5.996], [5.119, 5.939, 8.982], [3.389, 8.604, 8.644], [6.822, 5.594, 3.051]], "Zr": [[8.874, 8.088, 5.068], [1.869, 9.785, 6.123]]}}, "structure_relaxed_by_dft": {"cubic_cell_side_angstrom": 10.246, "positions_angstrom": {"N": [[5.346, 5.26, 7.39], [8.074, 9.824, 4.154], [4.19, 4.937, 9.923], [9.047, 7.876, 7.19], [7.851, 5.772, 7.413], [9.784, 3.95, 7.125], [5.258, 9.257, 3.962], [10.073, 9.339, 9.444], [9.446, 1.784, 8.894], [6.453, 8.355, 6.282], [3.08, 0.958, 4.936], [2.111, 5.701, 3.657], [6.65, 3.879, 3.478], [0.593, 8.673, 1.767], [0.376, 6.253, 5.812], [0.56, 6.343, 8.372], [9.316, 4.594, 9.789], [6.384, 1.031, 2.367], [7.036, 3.407, 6.105], [7.821, 9.043, 1.044], [3.17, 3.886, 1.595], [1.476, 3.349, 5.24], [3.989, 2.223, 9.582], [8.61, 2.662, 2.087], [7.149, 6.888, 4.119], [1.796, 0.71, 8.208], [6.69, 1.099, 9.98], [1.43, 3.835, 9.373], [6.214, 1.487, 4.893], [4.524, 6.624, 4.839], [3.078, 10.197, 2.278], [8.243, 5.447, 2.001], [0.103, 9.447, 5.249], [6.595, 6.31, 10.016], [3.295, 7.519, 2.155], [9.162, 7.162, 10.147], [0.821, 1.128, 0.729], [1.383, 6.01, 0.941], [2.699, 8.589, 4.598], [7.21, 0.727, 7.348], [6.818, 8.542, 8.675], [2.177, 8.224, 7.473], [5.897, 3.385, 1.045], [4.311, 3.768, 5.115], [2.733, 8.635, 10.235], [9.151, 1.76, 5.431], [5.416, 9.046, 0.784], [2.684, 5.521, 6.445], [0.53, 3.772, 2.194], [6.868, 3.197, 8.716], [0.352, 0.945, 3.131], [4.367, 9.987, 8.015]], "O": [[4.397, 7.341, 8.652], [5.403, 5.781, 2.214], [3.504, 2.37, 7.078], [9.379, 4.286, 4.383]], "Si": [[5.805, 7.77, 4.767], [9.55, 5.682, 7.104], [10.035, 3.378, 8.743], [5.904, 3.189, 4.835], [9.556, 0.432, 4.393], [4.309, 5.32, 5.983], [1.871, 4.81, 2.18], [6.612, 0.034, 1.042], [6.075, 9.642, 7.567], [0.003, 2.128, 1.905], [1.336, 0.031, 2.025], [3.836, 8.946, 1.317], [1.584, 5.087, 5.153], [3.021, 3.619, 10.043], [0.516, 0.659, 9.32], [9.194, 4.18, 2.727], [9.447, 8.67, 0.708], [6.661, 8.066, 0.046], [7.39, 7.468, 7.469], [6.906, 2.681, 2.224], [1.667, 6.712, 7.038], [5.699, 2.534, 9.844], [0.645, 5.339, 9.841], [3.068, 2.558, 5.51], [9.845, 7.859, 8.678], [3.154, 7.125, 3.828], [6.816, 4.353, 7.44], [6.509, 0.193, 3.844], [7.725, 1.63, 8.74], [3.588, 9.915, 3.942], [3.405, 1.256, 8.258], [10.004, 3.225, 5.542], [4.732, 4.611, 1.307], [8.223, 5.731, 0.272], [1.879, 7.613, 1.16], [7.495, 1.741, 5.993], [5.118, 5.944, 8.979], [3.369, 8.606, 8.636], [6.827, 5.597, 3.046]], "Zr": [[8.862, 8.07, 5.088], [1.866, 9.794, 6.113]]}}, "run_times": ["melt and quench on the learned potential PET-MAD-S 1.6 (with VASP's single points, to correct its pressure), 6 runs (97 to 104 atoms): 5,161 to 7,107 s each on 4 vCPUs (AMD EPYC).", "r²SCAN+rVV10 relaxation in VASP, 6 runs (97 to 104 atoms): 237 to 510 s each on 16 vCPUs (AMD EPYC).", "r²SCAN response to a field in VASP, 4 runs (97 to 104 atoms): 763 to 1,307 s each on 16 vCPUs (AMD EPYC).", "r²SCAN+rVV10 force constants in VASP, 4 runs (97 to 104 atoms): 330 to 539 s each on 16 vCPUs (AMD EPYC, Intel Xeon).", "r²SCAN+rVV10 elastic constants in VASP, 6 runs (97 to 104 atoms): 419 to 921 s each on 16 vCPUs (AMD EPYC, Intel Xeon).", "HSE06 levels in VASP, 4 runs (97 to 104 atoms): 95 to 132 s each on 16 vCPUs (AMD EPYC).", "r²SCAN optical spectrum in VASP, 4 runs (97 to 104 atoms): 256 to 521 s each on 16 vCPUs (AMD EPYC, Intel Xeon)."]}